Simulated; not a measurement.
{"formula": "Ru2VGa", "space_group": "P4/mmm", "property": "Bader charges", "method": {"name": "r²SCAN, with Bader's analysis of the density", "program": "our DFT code", "known_error": "In our tests on over 100 crystals, our DFT code's and VASP's mean charges of an element differed by 0.01 e in the median, and by about 0.3 e at most, in perchlorates, where our DFT code's match a calculation with all the electrons."}, "notes": ["A Bader charge is not an oxidation state: in a salt it's usually smaller, and in an alloy it also counts how the atoms share the space.", "Our own script averages the atoms' charges, and gives any maximum of the density on a bond between two like atoms of a non-metal or metalloid to those atoms.", "Electrons between the atoms, as in an electride, count as an atom's unless the density has a maximum there."], "values": {"mean_charges_e": {"Ru": -0.83, "V": 1.21, "Ga": 0.45}, "mean_basin_volumes_Å3": {"Ru": 16.7, "V": 8.9, "Ga": 11.2}}, "structure": {"cell": {"a": 2.999, "c": 5.949}, "sites": [["Ru", "2g", 0, 0, 0.2436], ["V", "1c", 0.5, 0.5, 0], ["Ga", "1d", 0.5, 0.5, 0.5]], "relaxed_in": "r²SCAN", "starting_structure": "a calculated one from the Open Quantum Materials Database"}, "ground_state": {"method": "r²SCAN", "program": "our DFT code", "energy_above_hull_meV_per_atom": 65, "magnetic_order": "none"}, "notes_on_the_results": {"notes": ["The remaining notes are on the crystal's structure and ground state.", "The crystal lies 65 meV per atom above another structure of this formula, one from the Materials Project in space group Fm-3m."]}, "run_times": {"this_property": ["Our DFT code, r²SCAN single point with Bader charges (4 atoms, 3,872 k-points): 43 s on 4 vCPUs (Intel Xeon)."]}}